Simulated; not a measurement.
{"formula": "FeCo6", "space_group": "I4/mmm", "property": "magnetic ground state among collinear orders", "method": {"name": "r²SCAN", "program": "dft", "known_error": "On metals of V to Ni other than oxides and halides in our tests, it told rightly whether a magnet has a net moment or is an antiferromagnet in 82 of 96, made strong magnets' net moments 14% too large on average, and gave moments to 13 of 22 that have no magnetic order. Its competing phases and elements may have used any of our builds. Put on one zero, their energies agreed within 0.13 meV per atom in nine of ten, but about one magnetic run in fifty ended in another state."}, "notes": ["The moments are spins alone, and a site's is that within a sphere whose radius is about 0.4 of its atom's shortest bond.", "A label such as Co1 counts that element's sites, in the structure's order.", "Moments that are too large can reverse the polarisation's sign, as they do in iron.", "r²SCAN puts the magnetic metals Cr, Fe and Co too low in energy beside many of their compounds, so one that has been made can seem unstable, most of all where that element is among its competing phases.", "In our tests r²SCAN made most magnetic metals' net moments too large, a few by over half. A weak moment can be several times too large, and even a large one may not be real."], "caution": "Some of these results are doubtful; see the notes after them.", "structure": {"cell": {"a": 2.808, "c": 19.703}, "sites": [["Fe", "2a", 0, 0, 0], ["Co", "4e", 0, 0, 0.1444], ["Co", "4e", 0, 0, 0.2855], ["Co", "4e", 0, 0, 0.428]], "relaxed_in": "r²SCAN", "starting_structure": "a calculated one from the Alexandria database"}, "values": {"magnetic_order": "ferromagnetic", "kind_of_order_is_decided_in_this_method": true, "net_moment_μB_per_formula_unit": 14.35, "magnetisation_T": 2.15, "site_moments_μB": {"Fe": 3.0, "Co1": 2.05, "Co2": 2.06, "Co3": 1.98}, "spin_polarisation_at_fermi_level_percent": -68, "list_of_orders": [{"order": "parallel spins", "energy_meV_per_magnetic_atom": 0}, {"order": "spins opposed in none of the Co1–Co2 pairs at 2.42 Å, all of the Co2–Co2 pairs at 2.43 Å, none of the Co3–Fe pairs at 2.44 Å and none of the Co1–Co3 pairs at 2.45 Å", "energy_meV_per_magnetic_atom": 94}, {"order": "spins opposed in none of the Co1–Co2 pairs at 2.42 Å, none of the Co2–Co2 pairs at 2.43 Å, none of the Co3–Fe pairs at 2.44 Å and all of the Co1–Co3 pairs at 2.45 Å", "energy_meV_per_magnetic_atom": 194}, {"order": "spins opposed in all of the Co1–Co2 pairs at 2.42 Å, none of the Co2–Co2 pairs at 2.43 Å, none of the Co3–Fe pairs at 2.44 Å and none of the Co1–Co3 pairs at 2.45 Å", "energy_meV_per_magnetic_atom": 205}, {"order": "Co opposed to Fe (spins opposed in none of the Co1–Co2 pairs at 2.42 Å, none of the Co2–Co2 pairs at 2.43 Å, all of the Co3–Fe pairs at 2.44 Å and none of the Co1–Co3 pairs at 2.45 Å)", "energy_meV_per_magnetic_atom": 246}]}, "ground_state": {"method": "r²SCAN", "program": "dft", "energy_above_hull_meV_per_atom": 3}, "notes_on_the_results": {"notes": ["By their coarse meshes of k-points, the list's energies can be several meV off.", "The polarisation is averaged over about 0.1 eV, and is negative since it favours the minority spin.", "This is the lowest state found from 35 collinear starts. The list's distances and energies, per Fe or Co atom, are from rougher runs with fewer k-points, on the structure relaxed from parallel spins. With the two compared states relaxed and with the full k-points, the best other state lies 78 meV per Fe or Co atom higher. The list leaves out further states, from +211 up."]}}